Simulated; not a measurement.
{"formula": "Ba2LaF6", "space_group": "Immm", "property": "Bader charges", "method": {"name": "r²SCAN, with Bader's analysis of the density", "program": "our DFT code", "known_error": "In our tests on over 100 crystals, our DFT code's and VASP's mean charges of an element differed by 0.01 e in the median, and by about 0.3 e at most, in perchlorates, where our DFT code's match a calculation with all the electrons."}, "notes": ["A Bader charge is not an oxidation state: in a salt it's usually smaller, and in an alloy it also counts how the atoms share the space.", "Our own script averages the atoms' charges, and gives any maximum of the density on a bond between two like atoms of a non-metal or metalloid to those atoms.", "The remaining notes are on the crystal's structure and ground state.", "r²SCAN can choose the wrong magnetic order, or give one to a crystal that really has none."], "caution": "The crystal's structure or ground state is in some doubt; see the notes after the results.", "values": {"mean_charges_e": {"Ba": 1.59, "La": 2.22, "F": -0.86}, "mean_basin_volumes_Å3": {"Ba": 25.5, "La": 19.6, "F": 15.2}, "electrons_outside_the_atoms_per_formula_unit": 0.24}, "structure": {"cell": {"a": 4.219, "b": 6.286, "c": 12.731}, "sites": [["Ba", "4i", 0, 0, 0.3445], ["La", "2a", 0, 0, 0], ["F", "4h", 0, 0.2972, 0.5], ["F", "8l", 0, 0.219, 0.1639]], "relaxed_in": "r²SCAN", "starting_structure": "a calculated one from the Alexandria database"}, "ground_state": {"method": "r²SCAN", "program": "our DFT code", "energy_above_hull_meV_per_atom": 73, "magnetic_order": "ferromagnetic", "kind_of_order_is_decided_in_this_method": false}, "notes_on_the_results": {"notes": ["The density has maxima away from the nuclei, whose 0.24 electrons per formula unit belong to no atom.", "The basins leave out 4% of the cell, where the density is under 0.001 electrons per bohr³ or belongs to no atom.", "The remaining notes are on the crystal's structure and ground state.", "The magnetic order is undecided, since a rougher run with opposed spins, which are slight within the atomic spheres, ended near or below parallel spins and wasn't followed up.", "In r²SCAN, a gap as narrow as this crystal's is often half the real one, or less."]}, "run_times": {"this_property": ["Our DFT code, r²SCAN single point with Bader charges (9 atoms, 243 k-points, spin-polarised): 41 s on 4 vCPUs (AMD EPYC)."]}}